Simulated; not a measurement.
{"formula": "Hf3Au4Ge2", "space_group": "P-62m", "property": "band gap", "method": {"name": "HSE06, without phonons or spin–orbit coupling", "program": "dft", "known_error": "In our tests HSE06 closed several narrow gaps, of up to 0.3 eV, and an optical one of 0.75 eV. A zero can also be false where the real crystal has a lower symmetry."}, "structure": {"cell": {"a": 7.029, "c": 3.836}, "sites": [["Hf", "3f", 0.4016, 0, 0], ["Au", "1a", 0, 0, 0], ["Au", "3g", 0.719, 0, 0.5], ["Ge", "2d", "1/3", "2/3", 0.5]], "relaxed_in": "r²SCAN", "starting_structure": "a guess, made by putting other elements into another crystal's structure, and relaxing or resizing it with learned potentials"}, "values": {"band_gap_eV": 0.0, "band_gap_with_spin_orbit_eV": null}, "ground_state": {"method": "r²SCAN", "program": "dft", "energy_above_hull_meV_per_atom": 72, "band_gap_eV": 0.0, "band_gap_with_spin_orbit_eV": 0.0, "magnetic_order": "none"}, "notes_on_the_results": {"notes": ["HSE06 with spin–orbit coupling wasn't run, since so plain a metal would have no gap with it either."]}, "run_times": {"this_property": ["HSE06 single point with band energies (9 atoms, 112 k-points, bands at 4 k-points): 1.9 min on 16 vCPUs (Intel Xeon)."]}}